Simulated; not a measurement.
{"formula": "FePt", "space_group": "P4/mmm", "property": "sound speeds, the Debye temperature, and rough estimates of the thermal conductivity", "method": {"name": "Christoffel's equation for sound, starting from the crystal as relaxed in LDA", "program": "dft", "run_in": "LDA", "by_quantity": ["Debye temperature, longitudinal speed of sound, transverse speed of sound: LDA, from the elastic constants"], "in_general": "The elastic constants, from strained cells in the ground state's own method, give the speeds and the Debye temperature. Cahill's model gives the conductivity of a glass, and Slack's formula a rough one for the crystal, with no scattering calculated and the anharmonicity guessed from Poisson's ratio. In our test on 51 measured crystals, with r²SCAN's elastic constants, Slack's was typically off by a factor of 2.6, either way. The ground state's own program gives the stresses. Our own scripts fit the elastic constants to them, and apply the published formulas."}, "values": {"longitudinal_sound_speed_of_a_polycrystal_in_km/s": 5.03, "shear_sound_speed_of_a_polycrystal_in_km/s": 2.74, "Debye_mean_of_the_sound_speeds_in_km/s": 3.04, "highest_sound_speed_in_any_direction_in_km/s": 5.32, "lowest_sound_speed_in_any_direction_in_km/s": 2.25, "acoustic_impedance_of_a_polycrystal_in_MRayl": 81.2, "Debye_temperature_from_the_elastic_constants_in_K": 385, "least_lattice_thermal_conductivity_at_300_K_by_Cahill's_model_in_W/(m_K)": 0.95, "lattice_thermal_conductivity_at_300_K_by_Slack's_formula_in_W/(m_K)": null}, "structure": {"cell": {"a": 2.678, "c": 3.598}, "sites": [["Fe", "1a", 0, 0, 0], ["Pt", "1d", 0.5, 0.5, 0.5]], "relaxed_in": "LDA", "starting_structure": "a measured one from the Crystallography Open Database"}, "notes_on_the_results": {"notes": ["Sound, from the elastic constants by the DFT code's LDA: in a polycrystal 5.03 km/s lengthwise and 2.74 in shear, from a bulk modulus of 246 GPa, a shear modulus of 121 GPa and a density of 16.14 g/cm³. Its acoustic impedance is 81.2 MRayl.", "The three waves' speeds in km/s are 5.15, 3.12 and 2.26 along a; 4.77, 3.12 and 3.12 along c. Over all directions they range from 2.25 to 5.32.", "Debye temperature: 385 K, from a mean speed of 3.04 km/s, which is over the single crystal's directions and weights the slowest waves most.", "Cahill's model gives 0.95 W/(m K) at 300 K for the conductivity that its lattice would have as a glass, which is roughly the least that it could have.", "In LDA it is a metal, whose electrons carry and scatter heat, so Slack's estimate is left out."]}, "run_times": {"this_calculation": ["LDA relaxation in a fixed cell for the elastic constants, 5 runs (4 atoms, 8,019 k-points, spin-polarised, 1 step): 8 to 29 s each on 16 vCPUs (AMD EPYC), summing to 90 s."]}}